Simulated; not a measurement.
{"material": "Fm-3m CoSi₂(111) on P6₃/mmc Mg(0001)", "family": "joints between two conductors", "design": {"substrate": "Mg", "film": "CoSi2", "fit": 1}, "method": "One abrupt interface between two stoichiometric slabs in vacuum, at 0 K, with the film strained to the substrate. Indices are on the axes of each space group's standard setting. Each crystal was relaxed beforehand in r²SCAN+rVV10 in VASP. The learned potential PET-MAD ranked its faces and endings, and with D3 chose the arrangement, and but for magnetic metals and some other magnets set the film's thinning and inner displacements and each slab's far face, which DFT holds as they are. r²SCAN+rVV10 in our DFT code (PAW, 480 eV, dipole correction) relaxed up to 6 Å on each side of the interface, and the same atoms of each slab alone, for up to three pairs of endings. The values are those of the pair with the highest work of separation less the cost of its two cuts, which is the potential's less what the bare slabs gain in DFT.", "check_against_measurements": {"summary": "The works were compared with published values for 30 pairs. The 6 pairs of solid elements, whose values rest on estimated surface energies, were 0.27 J/m² off (root mean square), but the 24 of a metal on a carbide, nitride or boride, mostly measured as liquid drops and then raised by 28% (the median by which the solid metals' calculated surface energies exceed their liquids' measured surface tensions), were 1.3 J/m² too high on average, and their differences hardly beat predicting none (1.15 against 1.26 J/m²). The work functions of 41 faces, nearly all of elements, were 0.31 eV off, and 0.11 eV too low on average. Works between other compounds, and the distance, are unchecked. About a fifth of the library was added after this comparison: most of its magnets, ordered alloys and semimetals, every crystal of over 24 atoms, and those with Pr, Nd or a noble gas.", "properties": {"work of separation": {"bar": "missed, with an error in a change of 1.18 J/m², against a bar of 0.45 and 1.44 for predicting no change", "least_change_taken_as_resolved": "1.45 J/m²"}, "contact potential": {"bar": "missed, with an error in a change of 0.41 eV, against a bar of 0.30 and 0.82 for predicting no change", "least_change_taken_as_resolved": "0.45 eV"}}}, "warnings": ["Nothing tests how far the two crystals would react in time, or whether this interface could be grown. Other faces, endings or oxygen contents can give very different values."], "substrate": {"formula": "Mg", "space_group": "P6_3/mmc", "lattice_lengths_A": [3.142, 3.142, 5.236], "face": "(0001)", "cells_in_the_ending": 1, "outer_planes_before_relaxing": "Mg, Mg at 2.6 Å", "bare_work_function_eV": 3.85}, "film": {"formula": "CoSi2", "space_group": "Fm-3m", "lattice_lengths_A": [5.308, 5.308, 5.308], "face": "(111)", "cells_in_the_ending": 1, "outer_planes_before_relaxing": "Si, Co at 0.8 Å, Si at 1.5 Å", "on_the_relaxed_bare_face": "each element's outermost atom lies at a depth of 0.0 Å for Si and 0.6 Å for Co", "note": "The lattice lengths are the unstrained crystal's, and the bare levels the strained film's.", "bare_work_function_eV": 5.21}, "fit": "9 cells of CoSi₂(111) on 13 of Mg(0001), with [01-1] along [7-5-20], in 111.1 Å² and 173 atoms; the film is strained by +0.6% and +0.6% in the plane and −0.3% along its normal", "values": {"work_of_separation_J_per_m2": 2.02, "shortest_distance_across_A": 2.58, "contact_potential_eV": 1.35}, "standard_errors": {}, "definitions": {"work_of_separation_J_per_m2": "The energy to part the interface into two relaxed slabs, with the film still strained.", "shortest_distance_across_A": "The shortest distance between an atom of the substrate and one of the film.", "contact_potential_eV": "The film's work function less the substrate's, on the bare faces that join."}, "search": ["the learned potential PET-MAD, with D3's dispersion, relaxed 32 placings, and has a work of separation of 2.12 J/m² for this one", "Mg ends, before relaxing and in one cell of its face, in Mg, Mg at 2.6 Å", "CoSi₂ ends, before relaxing and in one cell of its face, in Si, Co at 0.8 Å, Si at 1.5 Å"], "other_endings": [], "bonding": "shortest distance across 2.58 Å (Si–Mg, the film's atom first); contacts within 1.17 times their covalent radii and 0.7 Å of both atoms' shortest: Si–Mg 19.8 per nm² at 2.58–2.92 Å, Co–Mg 13.5 per nm² at 2.66–3.07 Å", "structure": {"cell_A": [[-3.142, 10.883, 0.0], [-7.854, -8.163, 0.0], [0.0, 0.0, 35.84]], "symbols": "Mg Mg Mg Mg Mg Mg Mg Mg Mg Mg Mg Mg Mg Mg Mg Mg Mg Mg Mg Mg Mg Mg Mg Mg Mg Mg Mg Mg Mg Mg Mg Mg Mg Mg Mg Mg Mg Mg Mg Mg Mg Mg Mg Mg Mg Mg Mg Mg Mg Mg Mg Mg Mg Mg Mg Mg Mg Mg Mg Mg Mg Mg Mg Mg Mg Si Co Si Si Co Si Si Co Si Si Co Si Si Co Si Si Co Si Si Co Si Si Co Si Si Co Si Si Co Si Si Co Si Si Co Si Si Co Si Si Co Si Si Co Si Si Co Si Si Co Si Si Co Si Si Co Si Si Co Si Si Co Si Si Co Si Si Co Si Si Co Si Si Co Si Si Co Si Si Co Si Si Co Si Si Co Si Si Co Si Si Co Si Si Co Si Si Co Si Si Co Si Si Co Si Si Co Si", "substrate_atoms": 65, "positions_from_the_learned_potential_A": [[-4.71, -4.53, 6.57], [-6.28, -3.63, 9.18], [-4.71, -4.53, 11.78], [-6.37, -3.66, 14.5], [-4.48, -4.26, 16.94], [-6.28, -1.81, 6.57], [-7.85, -0.91, 9.18], [-6.28, -1.81, 11.78], [-7.86, -0.91, 14.55], [-6.45, -2.14, 17.23], [-7.85, 0.91, 6.57], [-9.42, 1.81, 9.18], [-7.85, 0.91, 11.78], [-9.31, 1.9, 14.39], [-7.48, 0.89, 17.23], [-3.14, -1.81, 6.57], [-4.71, -0.91, 9.18], [-3.14, -1.81, 11.78], [-4.71, -1.05, 14.39], [-2.4, -2.0, 16.83], [-4.71, 0.91, 6.57], [-6.28, 1.81, 9.18], [-4.71, 0.91, 11.78], [-6.22, 1.75, 14.49], [-4.43, 0.21, 17.05], [-6.28, 3.63, 6.57], [-7.85, 4.53, 9.18], [-6.28, 3.63, 11.78], [-7.85, 4.6, 14.34], [-6.62, 3.66, 16.94], [-1.57, 0.91, 6.57], [-3.14, 1.81, 9.18], [-1.57, 0.91, 11.78], [-3.19, 1.74, 14.21], [-1.54, 0.89, 16.42], [-3.14, 3.63, 6.57], [-4.71, 4.53, 9.18], [-3.14, 3.63, 11.78], [-4.76, 4.49, 14.34], [-3.64, 3.07, 16.83], [-4.71, 6.35, 6.57], [-6.28, 7.25, 9.18], [-4.71, 6.35, 11.78], [-6.22, 7.23, 14.34], [-4.56, 6.0, 16.94], [-9.43, 3.63, 6.57], [-7.85, -6.35, 9.18], [-9.43, 3.63, 11.78], [-7.88, -6.27, 14.2], [-6.47, -6.56, 16.82], [-7.85, -4.53, 6.57], [-1.57, 4.53, 9.18], [-7.85, -4.53, 11.78], [-1.7, 4.6, 14.39], [-8.56, -4.43, 17.04], [-9.43, -1.81, 6.57], [-3.14, 7.25, 9.18], [-9.43, -1.81, 11.78], [-3.12, 7.34, 14.5], [-9.59, -1.52, 17.22], [-3.14, 9.07, 6.57], [-1.57, -0.91, 9.18], [-3.14, 9.07, 11.78], [-1.5, -0.93, 14.2], [-10.51, 1.44, 17.05], [-3.65, 0.29, 29.27], [-2.08, -1.23, 28.66], [-1.55, 0.89, 27.9], [-2.08, -1.22, 26.37], [-1.56, 0.89, 25.6], [-3.65, 0.29, 24.85], [-1.56, 0.89, 23.31], [-3.66, 0.29, 22.53], [-2.08, -1.23, 21.8], [-3.67, 0.28, 20.27], [-2.08, -1.24, 19.46], [-1.57, 0.89, 18.98], [-7.32, 1.19, 29.27], [-5.74, -0.32, 28.66], [-5.22, 1.8, 27.9], [-5.75, -0.32, 26.37], [-5.22, 1.8, 25.6], [-7.32, 1.2, 24.85], [-5.22, 1.79, 23.32], [-7.33, 1.18, 22.55], [-5.75, -0.31, 21.8], [-7.33, 1.21, 20.32], [-5.75, -0.3, 19.41], [-5.27, 1.88, 18.88], [-3.13, 10.26, 29.27], [-9.41, 0.59, 28.66], [-8.88, 2.7, 27.9], [-9.41, 0.59, 26.37], [-8.89, 2.7, 25.6], [-3.13, 10.27, 24.85], [-8.9, 2.7, 23.32], [-3.13, 10.26, 22.53], [-9.42, 0.59, 21.8], [-3.12, 10.25, 20.27], [-9.43, 0.57, 19.41], [-8.86, 2.72, 18.88], [-4.7, 3.91, 29.27], [-3.12, 2.4, 28.66], [-2.6, 4.52, 27.9], [-3.13, 2.41, 26.37], [-2.61, 4.52, 25.6], [-4.7, 3.92, 24.85], [-2.6, 4.52, 23.32], [-4.7, 3.91, 22.57], [-3.13, 2.41, 21.8], [-4.7, 3.9, 20.32], [-3.14, 2.4, 19.46], [-2.63, 4.54, 18.88], [-8.36, 4.82, 29.27], [-6.79, 3.31, 28.66], [-6.27, 5.43, 27.9], [-6.79, 3.31, 26.37], [-6.27, 5.43, 25.6], [-8.37, 4.82, 24.85], [-6.27, 5.43, 23.32], [-8.38, 4.82, 22.57], [-6.8, 3.32, 21.87], [-8.38, 4.83, 20.32], [-6.82, 3.31, 19.58], [-6.27, 5.43, 18.98], [-1.03, 3.01, 29.27], [-7.31, -6.67, 28.66], [-6.79, -4.55, 27.9], [-7.32, -6.66, 26.37], [-6.8, -4.55, 25.6], [-1.03, 3.01, 24.85], [-6.8, -4.54, 23.32], [-1.04, 3.01, 22.53], [-7.32, -6.66, 21.8], [-1.03, 3.02, 20.27], [-7.32, -6.66, 19.45], [-6.7, -4.55, 18.88], [-5.75, 7.54, 29.27], [-4.17, 6.03, 28.66], [-3.65, 8.15, 27.9], [-4.18, 6.03, 26.37], [-3.65, 8.15, 25.6], [-5.75, 7.54, 24.85], [-3.64, 8.15, 23.32], [-5.74, 7.55, 22.57], [-4.18, 6.03, 21.87], [-5.74, 7.54, 20.32], [-4.16, 6.01, 19.58], [-3.7, 8.06, 18.89], [-6.27, -2.44, 29.27], [-4.69, -3.95, 28.66], [-4.17, -1.83, 27.9], [-4.7, -3.94, 26.37], [-4.18, -1.83, 25.6], [-6.27, -2.43, 24.85], [-4.18, -1.82, 23.32], [-6.28, -2.42, 22.55], [-4.69, -3.95, 21.87], [-6.25, -2.43, 20.32], [-4.69, -3.92, 19.58], [-4.18, -1.86, 18.88], [-2.08, 6.63, 29.27], [-8.36, -3.04, 28.66], [-7.84, -0.92, 27.9], [-8.37, -3.04, 26.37], [-7.84, -0.92, 25.6], [-2.08, 6.64, 24.85], [-7.84, -0.92, 23.32], [-2.07, 6.63, 22.55], [-8.36, -3.04, 21.8], [-2.09, 6.62, 20.32], [-8.34, -3.04, 19.41], [-7.84, -0.92, 19.08]], "relaxed_positions_A": [[-4.71, -4.53, 6.57], [-6.28, -3.63, 9.18], [-4.71, -4.53, 11.78], [-6.38, -3.66, 14.48], [-4.5, -4.27, 16.93], [-6.28, -1.81, 6.57], [-7.85, -0.91, 9.18], [-6.28, -1.81, 11.78], [-7.85, -0.91, 14.54], [-6.44, -2.11, 17.2], [-7.85, 0.91, 6.57], [-9.42, 1.81, 9.18], [-7.85, 0.91, 11.78], [-9.31, 1.91, 14.38], [-7.51, 0.89, 17.2], [-3.14, -1.81, 6.57], [-4.71, -0.91, 9.18], [-3.14, -1.81, 11.78], [-4.69, -1.06, 14.38], [-2.43, -2.0, 16.82], [-4.71, 0.91, 6.57], [-6.28, 1.81, 9.18], [-4.71, 0.91, 11.78], [-6.2, 1.73, 14.48], [-4.46, 0.23, 17.03], [-6.28, 3.63, 6.57], [-7.85, 4.53, 9.18], [-6.28, 3.63, 11.78], [-7.86, 4.6, 14.33], [-6.62, 3.65, 16.93], [-1.57, 0.91, 6.57], [-3.14, 1.81, 9.18], [-1.57, 0.91, 11.78], [-3.19, 1.75, 14.21], [-1.55, 0.89, 16.42], [-3.14, 3.63, 6.57], [-4.71, 4.53, 9.18], [-3.14, 3.63, 11.78], [-4.76, 4.49, 14.33], [-3.64, 3.09, 16.83], [-4.71, 6.35, 6.57], [-6.28, 7.25, 9.18], [-4.71, 6.35, 11.78], [-6.23, 7.23, 14.33], [-4.57, 6.02, 16.93], [-9.43, 3.63, 6.57], [-7.85, -6.35, 9.18], [-9.43, 3.63, 11.78], [-7.89, -6.27, 14.2], [-6.47, -6.57, 16.83], [-7.85, -4.53, 6.57], [-1.57, 4.53, 9.18], [-7.85, -4.53, 11.78], [-1.71, 4.59, 14.39], [-8.53, -4.42, 17.03], [-9.43, -1.81, 6.57], [-3.14, 7.25, 9.18], [-9.43, -1.81, 11.78], [-3.12, 7.36, 14.47], [-9.58, -1.54, 17.2], [-3.14, 9.07, 6.57], [-1.57, -0.91, 9.18], [-3.14, 9.07, 11.78], [-1.5, -0.92, 14.2], [-10.52, 1.43, 17.03], [-3.65, 0.32, 29.29], [-2.07, -1.19, 28.68], [-1.55, 0.92, 27.92], [-2.08, -1.19, 26.38], [-1.55, 0.92, 25.62], [-3.65, 0.32, 24.87], [-1.56, 0.9, 23.32], [-3.65, 0.29, 22.54], [-2.08, -1.23, 21.8], [-3.67, 0.28, 20.28], [-2.08, -1.24, 19.44], [-1.56, 0.89, 19.01], [-7.31, 1.22, 29.29], [-5.74, -0.29, 28.68], [-5.21, 1.83, 27.92], [-5.74, -0.28, 26.38], [-5.22, 1.83, 25.62], [-7.31, 1.23, 24.87], [-5.23, 1.79, 23.32], [-7.33, 1.19, 22.57], [-5.75, -0.31, 21.8], [-7.33, 1.21, 20.33], [-5.76, -0.3, 19.41], [-5.27, 1.88, 18.9], [-3.12, 10.29, 29.29], [-9.4, 0.62, 28.68], [-8.88, 2.74, 27.92], [-9.41, 0.62, 26.38], [-8.88, 2.74, 25.62], [-3.12, 10.3, 24.87], [-8.9, 2.71, 23.33], [-3.13, 10.27, 22.54], [-9.42, 0.59, 21.8], [-3.12, 10.25, 20.28], [-9.43, 0.57, 19.41], [-8.87, 2.72, 18.9], [-4.69, 3.95, 29.29], [-3.12, 2.43, 28.68], [-2.6, 4.55, 27.92], [-3.12, 2.44, 26.38], [-2.6, 4.55, 25.62], [-4.69, 3.95, 24.87], [-2.6, 4.52, 23.32], [-4.69, 3.91, 22.58], [-3.13, 2.4, 21.8], [-4.71, 3.9, 20.33], [-3.14, 2.4, 19.45], [-2.62, 4.53, 18.9], [-8.36, 4.85, 29.29], [-6.78, 3.34, 28.68], [-6.26, 5.46, 27.92], [-6.79, 3.35, 26.38], [-6.27, 5.46, 25.62], [-8.36, 4.86, 24.87], [-6.27, 5.43, 23.33], [-8.38, 4.83, 22.58], [-6.8, 3.32, 21.86], [-8.37, 4.82, 20.33], [-6.82, 3.31, 19.57], [-6.27, 5.43, 18.99], [-1.03, 3.04, 29.29], [-7.31, -6.64, 28.68], [-6.79, -4.52, 27.92], [-7.31, -6.63, 26.38], [-6.79, -4.52, 25.62], [-1.03, 3.04, 24.87], [-6.81, -4.54, 23.32], [-1.04, 3.01, 22.54], [-7.32, -6.66, 21.8], [-1.03, 3.02, 20.28], [-7.32, -6.66, 19.45], [-6.71, -4.55, 18.9], [-5.74, 7.57, 29.29], [-4.17, 6.06, 28.68], [-3.64, 8.18, 27.92], [-4.17, 6.07, 26.38], [-3.65, 8.18, 25.62], [-5.74, 7.58, 24.87], [-3.64, 8.16, 23.33], [-5.74, 7.56, 22.58], [-4.18, 6.03, 21.86], [-5.74, 7.54, 20.33], [-4.17, 6.01, 19.56], [-3.7, 8.07, 18.91], [-6.26, -2.4, 29.29], [-4.69, -3.92, 28.68], [-4.17, -1.8, 27.92], [-4.69, -3.91, 26.38], [-4.17, -1.8, 25.62], [-6.27, -2.4, 24.87], [-4.18, -1.81, 23.33], [-6.28, -2.42, 22.56], [-4.69, -3.95, 21.87], [-6.25, -2.44, 20.32], [-4.69, -3.93, 19.57], [-4.18, -1.85, 18.89], [-2.07, 6.67, 29.29], [-8.36, -3.01, 28.68], [-7.83, -0.89, 27.92], [-8.36, -3.0, 26.38], [-7.84, -0.89, 25.62], [-2.08, 6.67, 24.87], [-7.84, -0.92, 23.33], [-2.07, 6.64, 22.57], [-8.36, -3.04, 21.8], [-2.1, 6.61, 20.33], [-8.35, -3.04, 19.41], [-7.84, -0.92, 19.1]], "largest_force_eV_per_A": 0.033}, "run_times": ["structure search with the learned potential PET-MAD and D3 (173 atoms): 162 s on 16 vCPUs (Intel Xeon).", "r²SCAN+rVV10 relaxation of a slab in our DFT code, 3 runs (65 to 173 atoms): 21 to 199 s each on 16 vCPUs (AMD EPYC).", "r²SCAN+rVV10 single point of a slab in our DFT code, 3 runs (65 to 173 atoms): 49 to 1,019 s each on 16 vCPUs (AMD EPYC, Intel Xeon)."]}